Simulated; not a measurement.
{"fragment": "H2", "formula": "H2", "face": "W(110)", "about": "Part of a network of reactions for the thermal atomic layer deposition of W on itself. The slab was cut from the crystal at rev-vdW-DF2's lattice (a = 3.172 Å), and is 6.7 Å thick, with its lowest 50% of atoms held. In rev-vdW-DF2's tests of this slab with Cl, CO and an adatom, a finer k-mesh than the energies' moved an energy of adsorption by up to 0.04 eV (2.1%), a wider cell (where the site was the same) by 0.010 eV (0.5%), and more held layers by 0.02 eV (0.8%), where the percentages are of those energies' mean size.", "method": "Plane-wave PAW DFT. rev-vdW-DF2 made the structures and vibrations, from starts that learned potentials proposed, and r²SCAN+rVV10, optB88-vdW and RPBE are single points on those structures. optB88-vdW is close kin to rev-vdW-DF2, so their agreement shows little, and RPBE has no dispersion, so it binds large fragments too weakly. A star marks what is adsorbed. Each fragment is alone in its cell on a clean face, where a film that grows is crowded and rough. Energies are electronic, with no zero-point energy unless they say so. The slab is W64, with its lowest 32 atoms held, in a cell of 1.14 nm² by 25 Å, with a dipole correction. Its k-mesh is 3×3 for structures and 3×3 for energies, which are extrapolated from a Gaussian smearing of 0.2 eV. Each energy had a search for lower electronic states. rev-vdW-DF2's also tested for a magnet, and the other methods have spin only where it found one. Free molecules and solids were relaxed in rev-vdW-DF2 too, in cells and meshes of their own, and each method has one cutoff for them and the slab. Atoms count as bonded within 1.22 times the sum of their covalent radii plus 0.1 Å, and hollows of different stacking aren't told apart. Wavenumbers are with the slab held still, so by the reduced mass the stretch of a bond to one of its atoms is too low, by up to about half where that atom is much the lighter.", "search": "The learned potential PET-MAD relaxed 40 starts, which were made by bringing the free molecule down onto the face, and as that could put its centre on the slab, 24 more that were docked. It then tried 16 changes to the lowest. Another learned potential relaxed 48 more starts. DFT relaxed 2 of the proposed structures.", "known_errors": ["Against 9 binding energies of H, O and small molecules on Ru, Rh and Ir, derived from measurements, the mean absolute error was 0.33 eV (29% of the mean size) in rev-vdW-DF2, 0.49 (43%) in r²SCAN+rVV10, 0.33 (29%) in optB88-vdW and 0.29 (25%) in RPBE. In rev-vdW-DF2, all of them were too strong. RPBE's error is mostly that of NH₃ and two alkanes, which it binds too weakly or not at all. In rev-vdW-DF2, 7 differences between them of over 0.2 eV (0.61 on average) were 25% off, and 100% had the right sign. So rev-vdW-DF2 missed our pass mark (0.2 eV and 25%, with differences under 50% off and 85% right in sign). Trends between faces are barely tested. No measured case had a halogen, a precursor or a large ligand, or was on Mo or a compound.", "A random 75 early fragments were searched again, about three times as hard and from another seed. In rev-vdW-DF2 that found a state over 0.1 eV lower (3% of a mean formation energy) in 6 of them, by at most 0.8 eV. The larger ones among them had had about 50 to 65 starts on PET-MAD, where later ones have 112."], "first_starts_that_became_something_else_on_PET-MAD": {"2 H*": 1}, "adsorption_energy_eV": {"reaction": "H2(g) → H2*", "rev-vdW-DF2": -0.43, "r²SCAN+rVV10": -0.58, "optB88-vdW": -0.37, "RPBE": -0.25, "range": "0.33 eV, 81% of their mean size (0.21 eV without RPBE)", "signs": "agree"}, "desorption": {"about": "Whole, by detailed balance with an ideal gas, assuming that every collision sticks with no barrier, on 15 sites a nm². It may react sooner. The adsorbate's atoms vibrate harmonically on a rigid slab, with imaginary modes and those under 50 cm⁻¹ raised to that, which understates the entropy of what is loosely bound.", "°C": [200, 300, 400], "rev-vdW-DF2_zero_point_change_on_adsorbing_eV": 0.09, "free_energy_of_adsorption_at_10_Pa_eV": {"rev-vdW-DF2": [0.52, 0.71, 0.91], "r²SCAN+rVV10": [0.38, 0.57, 0.76], "optB88-vdW": [0.58, 0.78, 0.97], "RPBE": [0.7, 0.9, 1.09]}, "log10_rate_constant_per_s": {"rev-vdW-DF2": [10.3, 11.0, 11.5], "r²SCAN+rVV10": [8.8, 9.7, 10.4], "optB88-vdW": [11.0, 11.5, 11.9], "RPBE": [12.3, 12.6, 12.8], "range": [3.5, 2.9, 2.4], "range_without_RPBE": [2.2, 1.8, 1.5]}}, "in_rev-vdW-DF2": {"bonded": "H to 1 W (×2)", "bonds_to_the_slab_Å": {"H1–W(s)": [1.89], "H2–W(s)": [1.89]}, "own_bonds_Å": {"H1–H2": 0.89}, "bader_charge_e": -0.16, "bader_charges_e": {"H1": -0.08, "H2": -0.08}, "work_function_eV": {"clean": 5.02, "with_it": 4.87}, "d_band_centre_of_the_bonded_atoms_when_clean_eV": 0.0, "largest_move_of_a_slab_atom_Å": 0.06, "wavenumbers_cm-1": "238 260 318 887 1596 2421", "poses_and_their_eV_above_it_on_the_structures_mesh": [["H to 1 W (×2)", 0.0], ["no bond to the slab", 0.39]], "structure_Å": "H1 0.00 0.00 1.90; H2 -0.72 0.51 1.90; W(s) -0.36 0.26 0.06"}, "run_times": ["a search for a fragment's poses with the learned potential PET-MAD (66 atoms): 167 s on 16 vCPUs (AMD EPYC).", "relaxations with a learned potential, and not DFT (66 atoms): 3 s on one shared H100.", "rev-vdW-DF2 relaxation of a slab, 3 runs (64 to 66 atoms): 78 to 287 s each on 16 vCPUs (AMD EPYC, Intel Xeon).", "rev-vdW-DF2 single point on a slab, with a search for lower electronic states, 3 runs (64 to 66 atoms): 122 to 475 s each on 16 vCPUs (AMD EPYC, Intel Xeon).", "r²SCAN+rVV10 single point on a slab, with a search for lower electronic states, 2 runs (64 to 66 atoms): 151 to 240 s each on 16 vCPUs (AMD EPYC, Intel Xeon).", "optB88-vdW single point on a slab, with a search for lower electronic states, 2 runs (64 to 66 atoms): 45 to 56 s each on 16 vCPUs (AMD EPYC).", "RPBE single point on a slab, with a search for lower electronic states, 2 runs (64 to 66 atoms): 29 to 108 s each on 16 vCPUs (AMD EPYC, Intel Xeon).", "rev-vdW-DF2 force constants of an adsorbate by finite differences in the DFT code (66 atoms): 293 s on 16 vCPUs (AMD EPYC)."]}